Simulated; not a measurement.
{"material": "C2/c CaGa₄O₇(20-1) on Pnma GeSe(100)", "family": "junctions of semiconductors and insulators", "design": {"substrate": "GeSe", "film": "CaGa4O7", "fit": 1}, "method": "One abrupt interface between two stoichiometric slabs in vacuum, at 0 K, with the film strained to the substrate. Indices are on the axes of each space group's standard setting. Each crystal was relaxed beforehand in r²SCAN+rVV10 in VASP. The learned potential PET-MAD ranked its faces and endings, and with D3 chose the arrangement, and but for magnetic metals and some other magnets set the film's thinning and inner displacements and each slab's far face, which DFT holds as they are. r²SCAN+rVV10 in our DFT code (PAW, 480 eV, dipole correction) relaxed up to 6 Å on each side of the interface, and the same atoms of each slab alone, for up to three pairs of endings. The values are those of the pair with the highest work of separation less the cost of its two cuts, which is the potential's less what the bare slabs gain in DFT. Band edges are those of the unstrained bulk crystals in HSE06, plus any spin–orbit shift from r²SCAN in VASP, lined up by the atoms' potentials in each slab's middle, and followed to the interface along any field there.", "check_against_measurements": {"summary": "The valence offsets were compared with published measurements on 103 pairs, whatever face was measured, and the conduction offsets on 40, many of them derived from measured gaps. They were 0.91 and 0.93 eV off (root mean square). Half of the valence offsets were within 0.38 eV, but 19 missed by over 1 eV, and the worst by 3.9 eV. Sorted afterwards, those with a face that is said to be made neutral by a partly filled plane, or with a warning of a field, did no better than predicting no change, and those with a gap of over 6 eV were about 1.2 eV off. The work and the dipole are unchecked. About a fifth of the library was added after this comparison: most of its magnets, ordered alloys and semimetals, every crystal of over 24 atoms, and those with Pr, Nd or a noble gas.", "properties": {"valence offset": {"bar": "missed, with a mean error in a change of 0.92 eV, against a bar of 0.35 and 1.76 for predicting no change", "least_change_taken_as_resolved": "0.95 eV"}, "conduction offset": {"bar": "missed, with a mean error in a change of 0.70 eV, against a bar of 0.35 and 1.42 for predicting no change", "least_change_taken_as_resolved": "0.95 eV"}}}, "warnings": ["Nothing tests how far the two crystals would react in time, or whether this interface could be grown. Other faces, endings or oxygen contents can give very different values."], "caution": "Some of these results are doubtful; see the notes after them.", "substrate": {"formula": "GeSe", "space_group": "Pnma", "lattice_lengths_A": [10.904, 3.785, 4.571], "face": "(100)", "cells_in_the_ending": 1, "outer_planes_before_relaxing": "GeSe, GeSe at 2.6 Å", "on_the_relaxed_bare_face": "each element's outermost atom lies at a depth of 0.0 Å for Ge and 0.2 Å for Se", "hse06_gap_eV": 1.33, "r2scan_rvv10_gap_without_spin_orbit_coupling_eV": 1.04, "spin_orbit_coupling_included": true, "bare_ionisation_energy_eV": 4.97, "bare_electron_affinity_eV": 3.64}, "film": {"formula": "CaGa4O7", "space_group": "C2/c", "lattice_lengths_A": [13.099, 9.117, 5.619], "face": "(20-1)", "cells_in_the_ending": 1, "outer_planes_before_relaxing": "Ga₂, O₂ at 0.6 Å, CaO₂ at 1.1 Å, O₂ at 1.6 Å (the cut goes through a plane of Ga₄, and leaves it partly filled, with Ga₂)", "on_the_relaxed_bare_face": "each element's outermost atom lies at a depth of 0.0 Å for O, 0.4 Å for Ga and 0.4 Å for Ca", "note": "The lattice lengths are the unstrained crystal's, and the bare levels the strained film's.", "hse06_gap_eV": 4.48, "r2scan_rvv10_gap_without_spin_orbit_coupling_eV": 3.27, "spin_orbit_coupling_included": true, "bare_ionisation_energy_eV": 7.55, "bare_electron_affinity_eV": 3.06}, "fit": "1 cell of CaGa₄O₇(20-1) on 4 of GeSe(100), with [112] along [021], in 69.2 Å² and 176 atoms; the film is strained by +1.6% and +0.3% in the plane and −0.9% along its normal", "values": {"valence_offset_eV": -2.73, "conduction_offset_eV": 0.42, "work_of_separation_J_per_m2": 0.65, "shortest_distance_across_A": 1.84, "interface_dipole_eV": -0.15, "alignment": "straddling (type I), with the lower conduction edge in GeSe and the higher valence edge in GeSe"}, "standard_errors": {}, "definitions": {"valence_offset_eV": "The film's valence edge less the substrate's.", "conduction_offset_eV": "The film's conduction edge less the substrate's.", "work_of_separation_J_per_m2": "The energy to part the interface into two relaxed slabs, with the film still strained.", "shortest_distance_across_A": "The shortest distance between an atom of the substrate and one of the film.", "interface_dipole_eV": "How far joining raises the film's levels against the substrate's, from where a common vacuum level puts them."}, "search": ["the learned potential PET-MAD, with D3's dispersion, relaxed 32 placings, and has a work of separation of 0.68 J/m² for this one", "GeSe ends, before relaxing and in one cell of its face, in GeSe, GeSe at 2.6 Å", "CaGa₄O₇ ends, before relaxing and in one cell of its face, in Ga₂, O₂ at 0.6 Å, CaO₂ at 1.1 Å, O₂ at 1.6 Å (the cut goes through a plane of Ga₄, and leaves it partly filled, with Ga₂)"], "other_endings": [], "bonding": "shortest distance across 1.84 Å (O–Ge, the film's atom first); contacts within 1.17 times their covalent radii and 0.7 Å of both atoms' shortest: O–Ge 2.9 per nm² at 1.84–1.95 Å, Ga–Ge 2.9 per nm² at 2.45–2.48 Å", "structure": {"cell_A": [[7.571, 4.571, 0.0], [-7.571, 4.571, 0.0], [0.0, 0.0, 60.48]], "symbols": "Ge Se Se Ge Ge Se Se Ge Ge Se Se Ge Ge Se Se Ge Ge Se Se Ge Ge Se Se Ge Ge Se Se Ge Ge Se Se Ge Ge Se Se Ge Ge Se Se Ge Ge Se Se Ge Ge Se Se Ge Ge Se Se Ge Ge Se Se Ge Ge Se Se Ge Ge Se Se Ge Ge Se Se Ge Ge Se Se Ge Ge Se Se Ge Ge Se Se Ge Ga Ga O O O Ca O O O O Ga Ga Ga Ga O O O Ca O O O O Ga Ga Ga Ga O O O Ca O O O O Ga Ga Ga Ga O O O Ca O O O O Ga Ga Ga Ga O O O Ca O O O O Ga Ga Ga Ga O O O Ca O O O O Ga Ga Ga Ga O O O Ca O O O O Ga Ga Ga Ga O O O Ca O O O O Ga Ga", "substrate_atoms": 80, "positions_from_the_learned_potential_A": [[-0.95, 7.39, 7.29], [4.73, 4.54, 7.5], [-0.95, 6.83, 9.76], [-2.84, 5.12, 9.98], [6.62, 4.04, 12.81], [-2.84, 6.91, 13.08], [-0.95, 4.62, 15.3], [-2.84, 6.33, 15.57], [-0.95, 7.39, 18.26], [4.73, 4.52, 18.53], [-0.95, 6.81, 20.76], [-2.84, 5.1, 21.02], [6.62, 4.04, 23.71], [-2.84, 6.91, 23.98], [-0.95, 4.62, 26.21], [-2.84, 6.33, 26.48], [-0.95, 7.29, 29.52], [4.66, 4.47, 29.57], [-1.07, 6.88, 32.01], [-2.91, 5.36, 31.74], [2.83, 2.82, 7.29], [0.94, 4.54, 7.5], [2.84, 2.26, 9.76], [-6.63, 5.12, 9.98], [2.84, 4.04, 12.81], [0.95, 2.34, 13.08], [-4.73, 4.62, 15.3], [0.95, 1.75, 15.57], [2.84, 2.82, 18.26], [0.95, 4.52, 18.53], [2.84, 2.23, 20.76], [-6.62, 5.1, 21.02], [2.84, 4.04, 23.71], [0.95, 2.34, 23.98], [-4.73, 4.62, 26.21], [0.95, 1.75, 26.48], [2.65, 2.89, 29.26], [0.89, 4.57, 29.57], [2.72, 2.28, 31.78], [0.88, 0.54, 31.99], [2.83, 7.39, 7.29], [-6.63, 4.54, 7.5], [2.84, 6.83, 9.76], [0.94, 5.12, 9.98], [-4.73, 4.04, 12.81], [0.95, 6.91, 13.08], [2.84, 4.62, 15.3], [0.95, 6.33, 15.57], [2.84, 7.39, 18.26], [-6.62, 4.52, 18.53], [2.84, 6.81, 20.76], [0.95, 5.1, 21.02], [-4.73, 4.04, 23.71], [0.95, 6.91, 23.98], [2.84, 4.62, 26.21], [0.95, 6.33, 26.48], [2.77, 7.41, 29.25], [-6.69, 4.52, 29.54], [2.73, 6.84, 31.67], [0.36, 4.5, 33.43], [-0.95, 2.82, 7.29], [-2.84, 4.54, 7.5], [-0.95, 2.26, 9.76], [4.73, 5.12, 9.98], [-0.95, 4.04, 12.81], [-2.84, 2.34, 13.08], [6.62, 4.62, 15.3], [-2.84, 1.75, 15.57], [-0.95, 2.82, 18.26], [-2.84, 4.52, 18.53], [-0.95, 2.23, 20.76], [4.73, 5.1, 21.02], [-0.95, 4.04, 23.71], [-2.84, 2.34, 23.98], [6.62, 4.62, 26.21], [-2.84, 1.75, 26.48], [-0.9, 2.98, 29.06], [-2.87, 4.62, 29.43], [-1.0, 2.26, 31.59], [4.62, 5.38, 31.82], [3.76, 3.86, 52.17], [-4.85, 5.69, 52.27], [3.06, 2.62, 53.19], [-3.39, 4.73, 51.89], [1.12, 0.87, 51.63], [-1.25, 6.02, 51.35], [5.44, 3.84, 51.53], [3.23, 5.24, 51.14], [0.28, 4.36, 50.83], [0.69, 7.05, 50.77], [1.56, 5.49, 50.29], [5.07, 5.19, 50.25], [-6.66, 4.19, 50.33], [-3.32, 3.94, 50.2], [-2.33, 2.41, 50.01], [-2.26, 5.29, 49.51], [-5.0, 4.17, 49.36], [-0.13, 2.86, 49.28], [-0.45, 0.39, 49.31], [4.64, 4.15, 48.74], [1.99, 5.37, 48.5], [2.04, 2.43, 48.35], [2.99, 3.95, 47.91], [6.29, 4.08, 47.88], [-5.07, 5.31, 47.87], [-1.75, 5.47, 47.79], [-0.8, 6.98, 47.42], [-0.7, 4.06, 47.27], [-3.43, 5.29, 46.98], [1.39, 6.62, 46.71], [-6.19, 4.39, 46.71], [6.21, 5.28, 46.45], [3.47, 4.12, 46.15], [-3.98, 2.43, 45.97], [4.55, 5.5, 45.57], [0.28, 0.73, 45.55], [-3.57, 4.13, 45.52], [-0.27, 3.93, 45.5], [0.7, 2.43, 45.09], [0.81, 5.31, 44.91], [-1.92, 4.15, 44.61], [2.89, 2.81, 44.35], [-4.66, 5.04, 44.35], [0.14, 8.71, 44.08], [5.0, 5.33, 43.8], [-2.48, 7.01, 43.6], [6.06, 3.94, 43.2], [-5.76, 4.12, 43.19], [-2.08, 5.31, 43.15], [1.24, 5.49, 43.14], [2.21, 6.99, 42.73], [2.3, 4.1, 42.54], [-0.42, 5.29, 42.25], [-3.16, 2.05, 41.98], [-3.18, 4.39, 41.99], [-5.92, 5.28, 41.73], [6.48, 4.12, 41.42], [-0.97, 2.43, 41.24], [-0.01, 0.93, 40.84], [-4.27, 5.3, 40.82], [-0.56, 4.13, 40.79], [2.74, 3.93, 40.77], [3.71, 2.43, 40.36], [3.83, 5.31, 40.18], [1.09, 4.15, 39.88], [-1.67, 7.38, 39.62], [-1.65, 5.04, 39.62], [-4.4, 4.16, 39.34], [0.42, 0.77, 39.07], [0.55, 6.98, 38.9], [-6.09, 3.94, 38.55], [-2.74, 4.14, 38.45], [0.97, 5.29, 38.41], [4.25, 5.52, 38.41], [-2.36, 2.44, 37.98], [5.34, 4.12, 37.89], [2.62, 5.3, 37.46], [-0.17, 2.01, 37.17], [-0.12, 4.37, 37.24], [-2.87, 5.31, 36.95], [-5.74, 4.22, 36.78], [2.02, 2.49, 36.44], [-4.59, 5.54, 36.17], [-1.16, 5.35, 36.11], [2.5, 4.16, 35.96], [5.84, 3.84, 36.17], [-0.62, 7.04, 35.77], [-1.08, 0.79, 35.32], [4.19, 4.02, 35.2], [1.66, 7.5, 34.95], [1.41, 5.13, 34.79], [-1.28, 4.42, 34.49], [-4.49, 4.97, 34.45], [-3.56, 2.44, 34.5], [-3.04, 4.05, 33.81], [4.96, 5.49, 34.29]], "relaxed_positions_A": [[-0.95, 7.39, 7.29], [4.73, 4.54, 7.5], [-0.95, 6.83, 9.76], [-2.84, 5.12, 9.98], [6.62, 4.04, 12.81], [-2.84, 6.91, 13.08], [-0.95, 4.62, 15.3], [-2.84, 6.33, 15.57], [-0.95, 7.39, 18.26], [4.73, 4.52, 18.53], [-0.95, 6.81, 20.76], [-2.84, 5.1, 21.02], [6.62, 4.04, 23.71], [-2.84, 6.91, 23.98], [-0.95, 4.62, 26.21], [-2.84, 6.33, 26.48], [-0.89, 7.21, 29.53], [4.72, 4.41, 29.57], [-1.02, 6.81, 32.04], [-2.9, 5.32, 31.73], [2.83, 2.82, 7.29], [0.94, 4.54, 7.5], [2.84, 2.26, 9.76], [-6.63, 5.12, 9.98], [2.84, 4.04, 12.81], [0.95, 2.34, 13.08], [-4.73, 4.62, 15.3], [0.95, 1.75, 15.57], [2.84, 2.82, 18.26], [0.95, 4.52, 18.53], [2.84, 2.23, 20.76], [-6.62, 5.1, 21.02], [2.84, 4.04, 23.71], [0.95, 2.34, 23.98], [-4.73, 4.62, 26.21], [0.95, 1.75, 26.48], [2.7, 2.87, 29.21], [0.94, 4.6, 29.47], [2.74, 2.26, 31.73], [0.9, 0.53, 31.96], [2.83, 7.39, 7.29], [-6.63, 4.54, 7.5], [2.84, 6.83, 9.76], [0.94, 5.12, 9.98], [-4.73, 4.04, 12.81], [0.95, 6.91, 13.08], [2.84, 4.62, 15.3], [0.95, 6.33, 15.57], [2.84, 7.39, 18.26], [-6.62, 4.52, 18.53], [2.84, 6.81, 20.76], [0.95, 5.1, 21.02], [-4.73, 4.04, 23.71], [0.95, 6.91, 23.98], [2.84, 4.62, 26.21], [0.95, 6.33, 26.48], [2.82, 7.36, 29.24], [-6.66, 4.46, 29.51], [2.77, 6.82, 31.66], [0.35, 4.51, 33.41], [-0.95, 2.82, 7.29], [-2.84, 4.54, 7.5], [-0.95, 2.26, 9.76], [4.73, 5.12, 9.98], [-0.95, 4.04, 12.81], [-2.84, 2.34, 13.08], [6.62, 4.62, 15.3], [-2.84, 1.75, 15.57], [-0.95, 2.82, 18.26], [-2.84, 4.52, 18.53], [-0.95, 2.23, 20.76], [4.73, 5.1, 21.02], [-0.95, 4.04, 23.71], [-2.84, 2.34, 23.98], [6.62, 4.62, 26.21], [-2.84, 1.75, 26.48], [-0.86, 3.01, 28.97], [-2.86, 4.63, 29.4], [-0.92, 2.27, 31.51], [4.7, 5.4, 31.8], [3.75, 3.87, 52.15], [-4.85, 5.69, 52.24], [3.06, 2.63, 53.16], [-3.39, 4.73, 51.86], [1.11, 0.88, 51.6], [-1.26, 6.02, 51.32], [5.43, 3.85, 51.5], [3.22, 5.25, 51.12], [0.27, 4.37, 50.8], [0.68, 7.05, 50.74], [1.56, 5.5, 50.26], [5.06, 5.19, 50.22], [-6.66, 4.19, 50.3], [-3.32, 3.94, 50.17], [-2.34, 2.42, 49.98], [-2.27, 5.29, 49.48], [-5.0, 4.17, 49.33], [-0.13, 2.86, 49.25], [-0.46, 0.39, 49.29], [4.64, 4.16, 48.71], [1.99, 5.37, 48.47], [2.04, 2.43, 48.32], [2.98, 3.95, 47.88], [6.29, 4.09, 47.85], [-5.08, 5.31, 47.85], [-1.75, 5.47, 47.77], [-0.81, 6.99, 47.39], [-0.7, 4.06, 47.24], [-3.44, 5.3, 46.95], [1.39, 6.62, 46.68], [-6.2, 4.4, 46.69], [6.2, 5.28, 46.42], [3.46, 4.13, 46.12], [-3.99, 2.44, 45.94], [4.55, 5.51, 45.54], [0.28, 0.73, 45.52], [-3.58, 4.14, 45.49], [-0.27, 3.93, 45.47], [0.69, 2.43, 45.06], [0.81, 5.32, 44.88], [-1.93, 4.16, 44.58], [2.89, 2.82, 44.32], [-4.67, 5.04, 44.32], [0.14, 8.71, 44.05], [4.99, 5.34, 43.77], [-2.49, 7.02, 43.58], [6.05, 3.94, 43.17], [-5.77, 4.13, 43.16], [-2.09, 5.31, 43.12], [1.23, 5.5, 43.11], [2.21, 6.99, 42.7], [2.29, 4.1, 42.51], [-0.43, 5.3, 42.22], [-3.17, 2.05, 41.96], [-3.18, 4.4, 41.96], [-5.93, 5.28, 41.7], [6.48, 4.13, 41.4], [-0.97, 2.44, 41.22], [-0.01, 0.94, 40.81], [-4.28, 5.3, 40.79], [-0.56, 4.14, 40.76], [2.74, 3.93, 40.74], [3.7, 2.43, 40.33], [3.82, 5.32, 40.15], [1.09, 4.16, 39.85], [-1.67, 7.39, 39.59], [-1.66, 5.04, 39.59], [-4.4, 4.16, 39.32], [0.41, 0.77, 39.04], [0.55, 6.98, 38.89], [-6.1, 3.93, 38.52], [-2.74, 4.15, 38.41], [0.97, 5.29, 38.38], [4.24, 5.52, 38.38], [-2.36, 2.44, 37.97], [5.34, 4.12, 37.87], [2.61, 5.31, 37.44], [-0.18, 2.01, 37.14], [-0.13, 4.37, 37.22], [-2.88, 5.32, 36.92], [-5.75, 4.23, 36.77], [2.01, 2.5, 36.42], [-4.6, 5.55, 36.15], [-1.16, 5.35, 36.08], [2.49, 4.18, 35.92], [5.82, 3.83, 36.15], [-0.62, 7.05, 35.77], [-1.09, 0.8, 35.31], [4.18, 4.02, 35.18], [1.66, 7.51, 34.93], [1.38, 5.16, 34.79], [-1.29, 4.41, 34.48], [-4.51, 4.97, 34.43], [-3.56, 2.44, 34.53], [-3.05, 4.05, 33.81], [4.96, 5.49, 34.26]], "largest_force_eV_per_A": 0.059}, "notes_on_the_results": {"warnings": ["CaGa₄O₇'s bare levels, and so the dipole, are those of its partly filled plane, and may be far from a real surface's. So may the line-up, where the crystals hardly bond.", "The joined cell has rearranged, moving an atom of Ge in GeSe by 1.7 Å, and another search could end elsewhere.", "The calculated cell of GeSe differs in shape from its measured one by over 5%, so the fit and the strains may not be the real crystal's.", "Alone, the slab of CaGa₄O₇ has rearranged, moving an atom of Ga by 1.9 Å. Its bare levels are that slab's, and the work is measured against it."]}, "run_times": ["structure search with the learned potential PET-MAD and D3 (176 atoms): 419 s on 16 vCPUs (Intel Xeon).", "r²SCAN+rVV10 potentials and edges of a bulk crystal in our DFT code, 2 runs (8 to 24 atoms): 7 to 10 s each on 16 vCPUs (AMD EPYC).", "HSE06 band edges of a bulk crystal in our DFT code (8 atoms): 10 s on 16 vCPUs (AMD EPYC).", "HSE06 band edges of a bulk crystal in our DFT code (24 atoms): 11 s on 60 vCPUs (AMD EPYC).", "r²SCAN+rVV10 relaxation of a slab in our DFT code, 3 runs (80 to 176 atoms): 72 to 1,034 s each on 16 vCPUs (AMD EPYC, Intel Xeon).", "r²SCAN+rVV10 single point of a slab in our DFT code (176 atoms): 467 s on 60 vCPUs (Intel Xeon).", "r²SCAN+rVV10 single point of a slab in our DFT code, 2 runs (80 to 96 atoms): 116 to 161 s each on 16 vCPUs (AMD EPYC, Intel Xeon)."]}